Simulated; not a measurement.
{"formula": "AgHg2InS4", "space_group": "Cm", "property": "plasma frequency and Fermi velocity", "method": {"name": "r²SCAN+rVV10", "program": "The DFT code and BoltzTraP2 26.3.1", "known_error": "In our tests on 28 metals, its plasma frequencies missed the measured ones by 13% in the median and were mostly too high, most of all in the magnets Fe and FeSn, at 1.7 and 2.6 times the measured."}, "notes": ["The remaining notes are on the crystal's structure and ground state.", "r²SCAN+rVV10 puts Cu's and Ag's filled d levels too high, so such a compound's gap is typically 0.6 to 1.1 eV too narrow, and can close."], "caution": "Some of these results are doubtful; see the notes after them.", "values": {"plasma_frequency_eV": null, "rms_fermi_velocity_1e5_m_per_s": null, "resistivity_times_mean_free_path_1e-16_ohm_m2": null}, "structure": {"cell": {"a": 15.122, "b": 4.122, "c": 7.157, "beta": 116.71}, "sites": [["Ag", "2a", 0, 0, 0], ["Hg", "2a", 0.2372, 0, 0.8821], ["Hg", "2a", 0.75, 0, 0.4318], ["In", "2a", 0.4938, 0, 0.464], ["S", "2a", 0.0462, 0, 0.6952], ["S", "2a", 0.3098, 0, 0.2952], ["S", "2a", 0.5638, 0, 0.2175], ["S", "2a", 0.8135, 0, 0.818]], "relaxed_in": "r²SCAN+rVV10", "starting_structure": "a calculated one, made by putting other elements into a structure from the Materials Project or the Crystallography Open Database and relaxing it with the learned potential PET-OMat"}, "ground_state": {"method": "r²SCAN+rVV10", "program": "dft", "energy_above_hull_meV_per_atom": 42, "magnetic_order": "none"}, "notes_on_the_results": {"notes": ["BoltzTraP2 interpolated the bands from 783 irreducible k-points. The sums over the Fermi surface are at 300 K, without spin–orbit coupling. The plasma frequency is Drude's, unscreened. All electrons are taken to have one mean free path λ, which isn't calculated. Correlations that make electrons heavier are left out. The figures below failed a check, so they are only a guide, and aren't given as values.", "The plasma frequency is 0.17 eV along b, 0.14 at 3° from the normal to the bc plane and 0.13 at 3° from c, with a root mean square of 0.15. The root-mean-square velocity is 3.46 × 10⁵ m/s.", "The resistivity times λ is 6900 × 10⁻¹⁶ Ω m² along b, 13000 at 5° from the normal to the bc plane and 13000 at 5° from c, with a harmonic mean of 9900. A product of over 999 isn't given as a value, since it is only rough, and the k-mesh's noise can make it far too low.", "With under 0.02 states per eV and atom at the Fermi level the sums are unsure, since the k-meshes may miss or misjudge such small pockets of carriers. The valence and conduction bands overlap by next to nothing, if at all, so the number of carriers depends strongly on the temperature.", "A plasma frequency under 0.2 eV may be mostly the k-mesh's noise."]}, "run_times": {"this_property": ["r²SCAN+rVV10 single point with band energies, 5 runs (8 atoms, 240 k-points): from 12 s (bands at 112 k-points) to 28 s (bands at 783 k-points) on 16 vCPUs (AMD EPYC), summing to 89 s.", "BoltzTraP2, band interpolation and Boltzmann transport, 3 runs (8 atoms, 4 bands): from 2 s (112 irreducible k-points) to 3 s (783 irreducible k-points) on 4 vCPUs (Intel Xeon), summing to 7 s.", "Together these used 24 vCPU-minutes."]}}